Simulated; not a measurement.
{"formula": "TlClO3", "space_group": "R3m", "property": "large polarons", "method": {"name": "r²SCAN, by Fröhlich's model and Feynman's solution of it, from the band masses, the Born charges and the vibrations at Γ", "program": "dft", "known_error": "In our tests on six simple semiconductors and halides, the electrons' coupling lay within 20% of the value that follows from measurements in five (listed by Devreese, arXiv:cond-mat/0004497) and was half of it in CuCl (whose measured phonon we took from memory), and holes, edges of d or f bands and compounds of Pb, Bi or Po weren't tested."}, "notes": ["Spin–orbit coupling is left out. Where an edge is made of the levels of Tl, other than s levels, it can change that carrier's mass severalfold, and the other values change with the mass.", "Masses are in electron masses, at the polar phonons' energy from each band edge, and α is the Fröhlich coupling. The model leaves out short-range forces, which can trap a carrier whatever its α.", "Here k is in the reciprocal vectors of the cell that is given.", "The remaining notes are on the crystal's structure and ground state.", "The gap in r²SCAN is typically 20 to 30% too narrow, by our tests.", "With spin–orbit coupling a gap in r²SCAN is usually too narrow, so it needn't be nearer the real one than the gap without."], "values": {"electron_frohlich_coupling": 5.67, "electron_polaron_binding_meV": null, "electron_polaron_mass_m_e": null, "hole_frohlich_coupling": 12.9, "hole_polaron_binding_meV": null, "hole_polaron_mass_m_e": null, "mean_longitudinal_polar_phonon_meV": 22}, "structure": {"cell": {"a": 6.049, "c": 8.096}, "sites": [["Tl", "3a", 0, 0, 0], ["Cl", "3a", 0, 0, 0.4765], ["O", "9b", 0.1321, 0.8679, 0.4059]], "relaxed_in": "r²SCAN", "starting_structure": "a calculated one from the Materials Project"}, "ground_state": {"method": "r²SCAN", "program": "dft", "energy_above_hull_meV_per_atom": 174, "magnetic_order": "none"}, "notes_on_the_results": {"notes": ["ε∞ is 3.23 and ε₀ is 15.6, and 1/ε∞ − 1/ε₀, as a mean over directions, is 0.245. The longitudinal polar modes that screen most lie between 13 and 121 meV. One mean stands for them only roughly.", "Electrons, at the zone-boundary point k = (0.5, 0, 0.5): the conductivity mass is 0.65, and α uses ⟨√m⟩² = 0.74. Summed over the polar modes, α is 5.67, and with a mean phonon of 22 meV the length √(ħ/2mω) is 15.3 Å. The polaron is bound by 138 meV, and its mass is 7.0. With the band's anisotropy, the coupling is taken to add to the polaron's mass as α = 6.64 would in a round band. By direction and band, the masses run from about 0.40 to 2.7 or more, so one mass stands for them only roughly. The polaron's binding and mass count as no value, since so strongly coupled a carrier may well trap itself and hop, which a large polaron's model doesn't describe.", "Holes, at a point near k = (0, 0, 0.99): the conductivity mass is 3.4, and α uses ⟨√m⟩² = 4.0. Summed over the polar modes, α is 12.93, and with a mean phonon of 23 meV the length √(ħ/2mω) is 6.4 Å. The polaron is bound by 471 meV, and its mass is 4200. With the band's anisotropy, the coupling is taken to add to the polaron's mass as α = 16.51 would in a round band. By direction and band, the masses run from about 1.6 to 7.3 or more, so one mass stands for them only roughly. The polaron's binding and mass count as no value, since so strongly coupled a carrier may well trap itself and hop, which a large polaron's model doesn't describe. Another valley at the zone-boundary point k = (0.5, 0, 0.5), 0.05 eV further from the gap, is left out."]}, "run_times": {"this_property": ["r²SCAN DFPT Γ-point phonons, permittivity and Born charges with their ground state (5 atoms, 108 k-points, further k-points of its own for the field's response): 36 s on 4 vCPUs (Intel Xeon).", "r²SCAN single point with band energies, 6 runs (5 atoms, 108 k-points): from 6 s (bands at 1 k-point) to 13 s (bands at 98 k-points) on 4 vCPUs (Intel Xeon), summing to 49 s.", "Together these used 5.7 vCPU-minutes."]}}